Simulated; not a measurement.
{"material": "amorphous Ge₃₁Ga₁₁Se₄₈Te₁₀", "family": "selector and phase-change alloys", "design": {"base": "Se", "second": "Te", "second_percent": 10, "third": "Ge", "third_percent": 31, "fourth": "Ga", "fourth_percent": 11}, "nominal_atomic_percent": {"Ga": 11.0, "Ge": 31.0, "Se": 48.0, "Te": 10.0}, "method": "One cell of this glass, which learned potentials quenched from the melt and DFT then relaxed. One cell's values scatter about the glass's. The melts were cooled under a load, which was chosen to bring six trial glasses near their measured densities. So fast a quench leaves more disorder than a real glass has, and the composition may really crystallise or unmix. VASP then calculated the cells in r²SCAN+rVV10 at one k-point, without spin. A cell counts as relaxed if no force is over 0.15 eV/Å. A learned potential proposes how the ions follow a strain or a field, and directions in which it slides are pinned. That can leave one cell's modulus a fifth too high. The moduli are Voigt's averages, an upper bound. Neighbours are counted within 0.4 Å of the sum of their covalent radii but not across four-membered rings, and their means are over the atoms. The mean bond length averages each kind of bond's median. The formation energy is from the elements' crystals and molecules, whose runs had their own cutoff and k-meshes, with no correction. The electrons' responses are plain r²SCAN's. The spectrum is of independent electrons on a finer mesh, with the empty bands raised by HSE06's shift. Tauc's line is fitted where α is 100,000 to 400,000 per cm. The index is at 1550 nm, from that spectrum alone. The index leaves out the defects' absorption, below the Tauc gap or under 0.25 eV in r²SCAN. A nearly gapless cell's index can be a fifth from the others'.", "check_against_measurements": {"summary": "Against measurements on chalcogenide films and glasses, this method's mean error, and its root-mean-square error in a change, were: density 3% low and 4% (32 cases, and 1 with no value); Young's modulus 14% low and 20% (32 cases); index 7% high and 11% (18 cases); dielectric constant κ 4% high and 24% (8 cases, and 2 with no value); Tauc gap 22% low and 29% (27 cases). Over amorphous materials of all sorts, they were 1% high and 2% for 50 bond lengths, and 1% high and 13% for 53 coordination numbers. Between like materials the Tauc gap did no better than predicting no change. There were too few cases to judge dielectric constant κ. No formation energy or thermal conductivity was compared.", "properties": {"density": {"bar": "met", "least_change_taken_as_resolved": "10%"}, "Young's modulus": {"bar": "missed, with an error in a change of 20%, against a bar of 13% and 44% for predicting no change", "least_change_taken_as_resolved": "22%"}, "refractive index": {"bar": "missed, with an error in a change of 11%, against a bar of 3.5% and 22% for predicting no change", "least_change_taken_as_resolved": "13%"}, "mean bond length": {"bar": "missed, with an error in a change of 2.7% among films, against a bar of 2% and 22% for predicting no change", "least_change_taken_as_resolved": "4%"}, "mean coordination number": {"bar": "missed, with an error in a change of 13% (15% among films), against a bar of 10% and 69% for predicting no change", "least_change_taken_as_resolved": "17%"}}, "failed": {"Tauc gap, between like materials": "an error in a change of 29%, against a bar of 9% and 24% for predicting no change"}}, "atoms_in_the_cell": {"Ga": 12, "Ge": 32, "Se": 49, "Te": 10}, "density_g_per_cm3": 4.819, "youngs_modulus_gpa": 25.554, "mean_coordination": 2.99, "mean_bond_length_angstrom": 2.501, "formation_energy_ev_per_atom": -0.248, "bulk_modulus_gpa": 18.396, "shear_modulus_gpa": 10.073, "failures": [], "structure_from_the_learned_potential": {"cubic_cell_side_angstrom": 14.12, "positions_angstrom": {"Ga": [[6.911, 1.596, 3.775], [3.578, 3.033, 10.367], [8.672, 12.607, 4.644], [11.759, 3.077, 13.581], [1.122, 0.617, 10.172], [4.963, 7.058, 5.738], [5.706, 5.32, 9.192], [10.425, 0.026, 12.186], [0.411, 12.584, 1.1], [14.043, 13.312, 7.21], [0.632, 8.999, 0.582], [9.318, 11.088, 11.83]], "Ge": [[10.565, 9.798, 5.975], [6.358, 3.75, 6.258], [7.449, 1.961, 7.621], [11.655, 5.745, 6.295], [4.854, 4.96, 2.524], [5.459, 10.028, 7.248], [5.596, 10.321, 10.275], [3.377, 9.579, 1.853], [12.323, 12.682, 4.034], [7.581, 13.873, 10.358], [13.572, 9.677, 7.386], [6.337, 13.78, 7.463], [1.935, 2.252, 6.881], [12.697, 4.492, 2.332], [8.988, 9.059, 0.348], [2.337, 0.615, 13.018], [12.061, 3.879, 10.048], [10.174, 0.675, 2.214], [5.296, 2.116, 0.654], [12.628, 11.692, 13.739], [12.39, 8.723, 12.124], [10.693, 8.018, 2.93], [0.081, 5.697, 5.792], [4.936, 4.421, 12.268], [13.056, 6.23, 13.026], [4.818, 13.062, 2.782], [5.702, 10.24, 4.732], [8.542, 3.3, 10.998], [12.718, 2.061, 5.434], [12.692, 7.39, 9.714], [4.681, 7.639, 12.562], [3.813, 3.886, 6.537]], "Se": [[1.849, 12.953, 11.582], [9.497, 8.734, 12.038], [0.824, 7.91, 12.633], [1.101, 11.298, 7.763], [12.807, 6.729, 2.964], [11.845, 12.989, 6.296], [2.153, 10.968, 0.242], [13.888, 4.134, 0.246], [13.256, 0.52, 9.027], [3.389, 5.465, 4.763], [6.783, 5.99, 7.134], [6.547, 3.98, 14.043], [12.478, 1.045, 12.655], [12.363, 9.518, 0.681], [0.116, 3.691, 7.496], [8.092, 12.181, 6.89], [13.944, 5.371, 10.871], [6.44, 6.233, 11.342], [6.907, 11.64, 3.161], [3.629, 2.85, 2.127], [6.083, 2.885, 9.483], [4.691, 0.769, 12.916], [10.202, 12.308, 13.836], [9.072, 0.876, 4.554], [3.662, 8.494, 7.059], [6.911, 4.035, 3.893], [3.514, 10.901, 3.938], [0.042, 3.628, 3.99], [1.386, 0.637, 1.024], [0.432, 7.637, 8.177], [3.065, 1.134, 8.742], [1.786, 7.937, 2.39], [6.919, 0.668, 1.583], [3.262, 5.866, 13.203], [1.329, 0.4, 5.568], [0.198, 11.683, 3.302], [6.282, 8.073, 4.037], [4.528, 11.729, 8.654], [1.538, 2.55, 11.756], [10.62, 4.536, 12.044], [11.028, 5.833, 8.73], [12.492, 0.736, 3.044], [7.089, 9.145, 8.82], [12.954, 11.038, 11.475], [10.347, 11.66, 3.196], [8.282, 1.155, 12.39], [3.679, 9.093, 10.99], [12.868, 9.381, 5.167], [9.392, 6.857, 1.163]], "Te": [[10.051, 12.782, 9.971], [11.283, 9.686, 8.6], [10.46, 3.669, 5.418], [5.649, 8.849, 0.559], [4.962, 0.459, 5.087], [3.121, 5.242, 8.837], [9.693, 7.252, 5.432], [6.702, 11.834, 12.115], [9.767, 2.214, 8.801], [10.35, 3.429, 1.691]]}}, "structure_relaxed_by_dft": {"cubic_cell_side_angstrom": 14.198, "positions_angstrom": {"Ga": [[6.906, 1.59, 3.707], [3.57, 3.04, 10.348], [8.63, 12.723, 4.717], [11.796, 3.114, 13.616], [1.044, 0.673, 10.209], [4.929, 7.116, 5.72], [5.749, 5.276, 9.067], [10.494, 14.184, 12.314], [0.449, 12.68, 1.085], [14.15, 13.446, 7.25], [0.836, 9.113, 0.662], [9.406, 11.136, 12.017]], "Ge": [[10.953, 9.848, 5.925], [6.483, 3.756, 6.189], [7.54, 1.895, 7.602], [11.752, 5.91, 6.232], [4.855, 5.014, 2.509], [5.495, 10.02, 7.424], [5.658, 10.361, 10.47], [3.627, 9.842, 2.179], [12.354, 12.778, 4.063], [7.645, 13.873, 10.429], [13.755, 9.808, 7.585], [6.331, 13.807, 7.516], [1.97, 2.266, 6.872], [12.747, 4.571, 2.318], [8.747, 8.867, 0.444], [2.244, 0.679, 13.074], [12.136, 3.887, 10.029], [10.188, 0.721, 2.184], [5.314, 2.081, 0.601], [12.767, 11.786, 13.8], [12.339, 8.826, 12.31], [10.554, 8.01, 2.649], [0.114, 5.781, 5.631], [4.983, 4.308, 12.187], [13.211, 6.372, 13.131], [4.504, 13.082, 3.107], [5.609, 10.409, 4.952], [8.594, 3.261, 10.997], [12.837, 2.171, 5.561], [12.717, 7.46, 9.798], [4.794, 7.505, 12.433], [3.91, 3.81, 6.476]], "Se": [[1.704, 13.089, 11.655], [9.646, 8.779, 12.188], [0.947, 7.9, 12.818], [1.127, 11.489, 7.999], [12.781, 6.827, 2.895], [11.977, 12.958, 6.356], [2.183, 11.133, 0.331], [13.911, 4.196, 0.214], [13.287, 0.64, 8.99], [3.422, 5.448, 4.734], [6.844, 6.032, 7.039], [6.59, 3.896, 13.95], [12.538, 1.055, 12.739], [12.554, 9.556, 0.604], [0.16, 3.774, 7.418], [8.151, 12.225, 6.965], [13.945, 5.52, 10.926], [6.495, 6.113, 11.229], [6.765, 11.793, 3.323], [3.654, 2.876, 2.06], [6.138, 2.853, 9.418], [4.611, 0.76, 12.947], [10.333, 12.342, 13.999], [9.085, 0.896, 4.529], [3.703, 8.464, 7.217], [6.971, 4.051, 3.804], [3.401, 11.244, 4.571], [0.033, 3.704, 3.979], [1.294, 0.716, 1.013], [0.504, 7.834, 8.512], [3.033, 1.131, 8.779], [1.893, 8.169, 2.57], [6.896, 0.615, 1.545], [3.264, 5.778, 13.006], [1.332, 0.41, 5.564], [0.082, 11.711, 3.256], [6.022, 8.29, 3.962], [4.6, 11.751, 8.821], [1.492, 2.623, 11.756], [10.652, 4.51, 12.013], [11.131, 5.911, 8.702], [12.48, 0.74, 3.077], [7.141, 9.181, 8.998], [13.02, 11.066, 11.525], [10.369, 11.509, 3.498], [8.353, 1.122, 12.429], [3.721, 9.138, 11.098], [13.255, 9.25, 5.34], [9.318, 6.594, 1.094]], "Te": [[10.139, 12.785, 10.106], [11.353, 9.678, 8.683], [10.58, 3.744, 5.479], [6.001, 8.677, 0.128], [4.998, 0.631, 5.184], [3.157, 5.209, 8.784], [9.763, 7.466, 5.357], [6.793, 11.864, 12.296], [9.833, 2.089, 8.832], [10.413, 3.434, 1.7]]}}, "run_times": ["melt and quench on a learned NEP in LAMMPS, and an anneal on PET-MAD-S 1.6, 6 runs (97 to 103 atoms): 1,132 to 1,265 s each on 4 vCPUs (AMD EPYC).", "r²SCAN+rVV10 relaxation in VASP, 6 runs (97 to 103 atoms): 318 to 3,402 s each on 16 vCPUs (AMD EPYC, Intel Xeon).", "r²SCAN response to a field in VASP, 4 runs (97 to 103 atoms): 1,130 to 2,226 s each on 16 vCPUs (AMD EPYC, Intel Xeon).", "r²SCAN+rVV10 force constants in VASP, 4 runs (97 to 103 atoms): 380 to 589 s each on 16 vCPUs (AMD EPYC, Intel Xeon).", "r²SCAN+rVV10 elastic constants in VASP, 6 runs (97 to 103 atoms): 612 to 1,165 s each on 16 vCPUs (AMD EPYC, Intel Xeon).", "HSE06 levels in VASP, 4 runs (97 to 103 atoms): 114 to 309 s each on 16 vCPUs (AMD EPYC, Intel Xeon).", "r²SCAN optical spectrum in VASP, 4 runs (97 to 103 atoms): 340 to 457 s each on 16 vCPUs (AMD EPYC, Intel Xeon)."]}